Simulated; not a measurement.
{"formula": "AgHfF5", "space_group": "Immm", "property": "Bader charges", "method": {"name": "r²SCAN, with Bader's analysis of the density", "program": "our DFT code", "known_error": "In our tests on over 100 crystals, our DFT code's and VASP's mean charges of an element differed by 0.01 e in the median, and by about 0.3 e at most, in perchlorates, where our DFT code's match a calculation with all the electrons."}, "notes": ["A Bader charge is not an oxidation state: in a salt it's usually smaller, and in an alloy it also counts how the atoms share the space.", "Our own script averages the atoms' charges, and gives any maximum of the density on a bond between two like atoms of a non-metal or metalloid to those atoms.", "The values leave out spin–orbit coupling.", "The remaining notes are on the crystal's structure and ground state.", "r²SCAN puts Cu's and Ag's filled d levels too high, so such a compound's gap is typically 1 to 2 eV too narrow, and can close."], "structure": {"cell": {"a": 4.124, "b": 6.981, "c": 8.601}, "sites": [["Ag", "2a", 0, 0, 0], ["Hf", "2c", 0.5, 0.5, 0], ["F", "2d", 0.5, 0, 0.5], ["F", "4h", 0, 0.284, 0.5], ["F", "4i", 0, 0, 0.2711]], "relaxed_in": "r²SCAN", "starting_structure": "a calculated one from the Alexandria database"}, "values": {"mean_charges_e": {"Ag": 0.84, "Hf": 2.92, "F": -0.75}, "mean_basin_volumes_Å3": {"Ag": 21.2, "Hf": 9.8, "F": 16.8}}, "ground_state": {"method": "r²SCAN", "program": "our DFT code", "energy_above_hull_meV_per_atom": 86, "magnetic_order": "none"}, "notes_on_the_results": {"notes": ["The basins leave out 7% of the cell, where the density is under 0.001 electrons per bohr³."]}, "run_times": {"this_property": ["Our DFT code, r²SCAN single point with Bader charges (7 atoms, 360 k-points): 11 s on 4 vCPUs (AMD EPYC)."]}}